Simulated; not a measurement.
{"formula": "BiF3", "space_group": "Pnma", "property": "effective masses", "method": {"name": "r²SCAN without spin–orbit coupling or phonons, as the bare bands' conductivity masses, averaged over each edge's carriers at 300 K", "program": "Our DFT code and BoltzTraP2 26.3.1"}, "notes": ["A carrier's mass is the harmonic mean over directions.", "The distance to the next band is the least at one k-point, among the states within 0.1 eV of the edge.", "Spin–orbit coupling on its heavy atoms can change the masses markedly.", "Coordinates of k are in the reciprocal axes of the conventional cell.", "The remaining notes are on the crystal's structure and ground state.", "Without spin–orbit coupling, the gap in r²SCAN of a compound of Pb, Bi or Po can be far wider than the real one, as it is in PbTe and Bi₂Te₃.", "With spin–orbit coupling a gap in r²SCAN is usually too narrow, so it needn't be nearer the real one than the gap without."], "caution": "Some of these results are doubtful; see the notes after them.", "values": {"electron_mass_mₑ": 3.0, "electron_masses_by_direction_mₑ": {"along c": 2.0, "along a": 3.1, "along b": 5.5}, "electron_density_of_states_mass_mₑ": 13, "effective_density_of_conduction_states_at_300_K_per_cm3": 1.1e+21, "conduction_bottom_at": "near k = (0.47, 0.15, 0.48)", "distance_to_the_next_conduction_band_eV": 0.0, "hole_mass_mₑ": 4.0, "hole_masses_by_direction_mₑ": {"along a": 3.5, "along c": 3.7, "along b": 5.4}, "hole_density_of_states_mass_mₑ": 9.2, "effective_density_of_valence_states_at_300_K_per_cm3": 7e+20, "valence_top_at": "near k = (0.07, 0.25, 0)", "distance_to_the_next_valence_band_eV": 0.0}, "structure": {"cell": {"a": 6.552, "b": 7.051, "c": 4.814}, "sites": [["Bi", "4c", 0.1368, 0.25, 0.0355], ["F", "4c", 0.4635, 0.25, 0.876], ["F", "8d", 0.1641, 0.5594, 0.8593]], "relaxed_in": "r²SCAN", "starting_structure": "a calculated one from the Materials Project"}, "ground_state": {"method": "r²SCAN", "program": "our DFT code", "energy_above_hull_meV_per_atom": 0, "magnetic_order": "none"}, "notes_on_the_results": {"notes": ["The conduction band comes within 0.02 eV of its bottom at a point near k = (0.28, 0, 0.35) too.", "Two bands meet at the conduction bottom.", "HSE06 puts the conduction bottom near k = (0.28, 0, 0.35), so the electrons' masses may differ from these.", "HSE06 puts the valence top near k = (0.16, 0, 0), so the holes' masses may differ from these.", "The remaining notes are on the crystal's structure and ground state.", "Only estimates put some other structures of this formula higher, so one may still be lower. They rest partly on stored DFT results in ABINIT's r²SCAN and our DFT code's r²SCAN+D4, shifted by a fit to the scale of our DFT code's r²SCAN, and partly on structures that a learned potential relaxed, and DFT didn't."], "on_the_method": {"known_error": "We have no test on bands as narrow as its electrons' and holes', whose masses depend strongly on the functional, and whose real carriers often hop as small polarons."}}, "run_times": {"this_property": ["Our DFT code, r²SCAN single point with band energies, 2 runs (16 atoms, 48 k-points): 5 s (bands at 2 k-points) and 10 s (bands at 54 k-points) on 4 vCPUs (AMD EPYC).", "Our DFT code, r²SCAN single point with band energies, 5 runs (16 atoms, 48 k-points): from 13 s (bands at 280 k-points) to 29 s (bands at 320 k-points) on 16 vCPUs (AMD EPYC), summing to 93 s.", "BoltzTraP2, band interpolation and Boltzmann transport (16 atoms, 8 bands, 690 irreducible k-points): 14 s on 4 vCPUs (AMD EPYC).", "Together these used 27 vCPU-minutes."]}}